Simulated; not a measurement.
{"formula": "LiFeAlF6", "space_group": "P4_2nm", "property": "magnetic ordering temperature, exchange couplings and magnons", "method": {"name": "r²SCAN+U (U = 2.5 eV on Fe) fit to collinear orders' energies, with a classical Monte Carlo", "program": "The DFT code and UppASD 6.0.2", "known_error": "On oxides and fluorides with a U it was mostly too low, and came within a quarter of the measured ordering temperature for 7 of 9 in our first test but only 1 of 11 in a second, where it gave 0.1 to 2 times the measured one, and it was far too high for a ferromagnetic iodide."}, "notes": ["These values belong to the calculated collinear order, which may well not be the real one, and another order would have others.", "The couplings are from the energies of collinear orders, with the relaxed crystal held. 14 runs were made, in cells of up to 36 atoms. The k-meshes have 24 to 75 points.", "The model leaves out anisotropy, which can hold a collinear order against a small gain.", "The Curie–Weiss temperature is much rougher than an ordering temperature, and can have the wrong sign where couplings compete.", "A coupling's neighbours are the number of such pairs that an atom of its first site has, on average.", "With the same couplings, quantum spins S would have mean-field and Curie–Weiss temperatures (S + 1)/S times as large as these classical ones.", "With a U the couplings and magnons may still be too strong. Classical spins order too low, which can hide that in the temperature.", "The remaining notes are on the crystal's structure and ground state.", "In our tests on five chlorides and bromides, the gap in r²SCAN with a U was up to 1.5 eV too narrow. We have tested no fluoride, whose gap may be several eV too narrow.", "r²SCAN+U can choose the wrong magnetic order, or give one to a crystal that really has none."], "caution": "Some of these results are doubtful; see the notes after them.", "values": {"curie_temperature_K": null, "mean_field_temperature_K": null, "curie_weiss_temperature_K": -0.58, "model_keeps_the_order": false, "magnon_bandwidth_meV": null, "mean_spins_with_what_they_induce_μB": {"Fe": 4.0}, "chief_couplings": [{"pair": "Fe–Fe", "distance_Å": 4.57, "neighbours": 4, "J_meV": -0.01}, {"pair": "Fe–Fe", "distance_Å": 5.55, "neighbours": 8, "J_meV": 0.04}, {"pair": "Fe–Fe", "distance_Å": 6.47, "neighbours": 2, "J_meV": -0.21}, {"pair": "Fe–Fe", "distance_Å": 9.03, "neighbours": 2, "J_meV": 0.0}]}, "structure": {"cell": {"a": 4.573, "c": 9.033}, "sites": [["Li", "2a", 0, 0, 0], ["Fe", "2a", 0, 0, 0.3276], ["Al", "2a", 0, 0, 0.6616], ["F", "4c", 0.1881, 0.1881, 0.8126], ["F", "4c", 0.1924, 0.1924, 0.5154], ["F", "4c", 0.2212, 0.2212, 0.1588]], "relaxed_in": "r²SCAN+U (U = 2.5 eV on Fe)", "starting_structure": "a calculated one from the Alexandria database"}, "ground_state": {"method": "r²SCAN+U", "program": "dft", "energy_above_hull_meV_per_atom": 0, "magnetic_order": "ferromagnetic", "kind_of_order_is_decided_in_this_method": false}, "notes_on_the_results": {"notes": ["They are fitted to E = −Σ J e·e over pairs of unit vectors, so a positive J favours parallel spins. There are 5 couplings, out to 9.0 Å, which take in those of longer bonds. The fit has no separate term for 3 bonds within that reach, the shortest at 6.47 Å, so their couplings are either missing or taken in by others. The fit misses the energies by 0.00 meV per spin, where those energies span 0.59 meV per spin. One of the orders lies 0.28 meV per spin below the calculated order.", "All of one atom's couplings add up to: Fe −0.15 meV.", "Cooled in UppASD, the model ends in a spiral or canted state, 0.30 meV per spin below this order. In that state the Fe–Fe pairs at 5.55 Å that are parallel in this order have a mean cosine of +0.17, and the Fe–Fe pairs at 6.47 Å that are parallel in this order have a mean cosine of −0.94.", "In a classical Monte Carlo (UppASD) the cooled state orders at 0.36 K, against 1.7 K in mean field. Since that state isn't the collinear order that was calculated, neither of its temperatures is given as a value.", "The remaining notes are on the crystal's structure and ground state.", "The magnetic order is undecided, since the lowest states are too close to rank with confidence."]}, "run_times": {"this_property": ["r²SCAN+U single point, 9 runs (spin-polarised): from 22 s (18 atoms, 75 k-points) to 55 s (36 atoms, 24 k-points) on 4 vCPUs (Intel Xeon), summing to 5.9 min.", "r²SCAN+U single point, 5 runs (36 atoms, spin-polarised): from 9 s (24 k-points) to 31 s (32 k-points) on 16 vCPUs, summing to 82 s.", "UppASD, classical Heisenberg Monte Carlo temperature scan with the model's ground state (2 spins and 16 couplings per cell, supercells of some thousands of spins): 43 s on 16 vCPUs (AMD EPYC).", "Together these used 57 vCPU-minutes."]}}